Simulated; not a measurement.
{"formula": "GeSe2", "space_group": "P2_1/c", "property": "surface energy and band edges", "of": {"face": "(0 1 2)", "termination": "Se (out of GeSe), with Ge at 0.48 Å, 2 Se (out of GeSe3) at 0.86 Å, 2 Se at 1.80 Å, Se at 2.11 Å, 2 Ge at 2.20 Å, GeSe (out of GeSe3) at 2.44 Å, Se at 2.71 Å, GeSe2 at 3.15 Å, Ge (out of GeSe) at 3.32 Å and Se at 3.53 Å beneath it as cut"}, "method": {"name": "r²SCAN+rVV10 on a slab", "program": "dft", "known_error": "In our r²SCAN tests on ten faces, ionisation energies were 0.8 eV too low on average and up to 1.7 (MgO and ZnO), and seven faces' affinities 0.4 eV off on average and up to 1.2; the surface energy is untested."}, "notes": ["Layers, chains or molecules can stay where the learned potential left them, with forces under the limit, so the outer atoms' moves are unsure.", "The cut isn't flat, but goes round some atoms.", "The cut breaks 1.6 Ge–Se (2.38 Å) bonds per nm², for the two new faces together.", "The slab is bare and stoichiometric. A learned potential (PET-OMat) chose its cut and starting positions, from which r²SCAN+rVV10 relaxed it, with its middle held. A reconstruction may have been missed.", "The remaining notes are on the crystal's structure and ground state.", "A real form can lie above another if it is made at high pressure or temperature. DFT can also misrank two forms, as r²SCAN puts rutile above anatase, and hcp Co above bcc.", "The gap in r²SCAN+rVV10 is typically 20 to 30% too narrow, by our tests."], "caution": "The crystal's structure or ground state is in some doubt; see the notes after the results.", "structure": {"cell": {"a": 7.035, "b": 16.937, "c": 11.844, "beta": 90.84}, "sites": [["Ge", "4e", 0.1708, 0.1492, 0.2772], ["Ge", "4e", 0.1592, 0.5005, 0.2994], ["Ge", "4e", 0.342, 0.1537, 0.7216], ["Ge", "4e", 0.326, 0.6903, 0.2269], ["Se", "4e", 0.0824, 0.6605, 0.0948], ["Se", "4e", 0.1585, 0.2449, 0.1334], ["Se", "4e", 0.174, 0.0223, 0.1927], ["Se", "4e", 0.2296, 0.116, 0.9019], ["Se", "4e", 0.2774, 0.0358, 0.6195], ["Se", "4e", 0.326, 0.6775, 0.791], ["Se", "4e", 0.3278, 0.6071, 0.3863], ["Se", "4e", 0.4259, 0.1705, 0.4034]], "relaxed_in": "r²SCAN+rVV10", "starting_structure": "a calculated one from the Materials Project", "slab": {"atoms": 144, "thickness_A": 16.8, "surface_cell": {"a": 7.03, "b": 35.89, "gamma": 90.3}}}, "values": {"surface_energy_J_per_m2": 0.23, "ionisation_energy_eV": 5.94, "electron_affinity_eV": 4.08, "gap_at_face_eV": 1.85, "tensile_surface_stress_averaged_over_directions_N_per_m": 0.0, "outer_atoms_move_out_from_slab_middle_A": {"Se": 0.03}}, "ground_state": {"method": "r²SCAN+rVV10", "program": "dft", "energy_above_hull_meV_per_atom": 9, "magnetic_order": "none"}, "notes_on_the_results": {"notes": ["Relaxing forms new Se–Se bonds of 2.34 Å.", "A calculation of the band edges in HSE06 failed.", "The remaining notes are on the crystal's structure and ground state.", "The crystal lies 9 meV per atom above another structure of this formula, one from the Materials Project in space group I-42d, whose strongest bonds, judged by their lengths, form a three-dimensional network."]}, "run_times": {"this_property": ["The learned potential PET-OMat, first guess at the structure, which DFT may not use (48 atoms): 10 s on 4 vCPUs (Intel Xeon).", "The learned potential PET-OMat, screening and relaxations of candidate slabs, 4 runs: from 2.2 min (at most 128 atoms, 1 face) to 8.9 min (at most 128 atoms, 11 faces) on 16 vCPUs, summing to 18 min.", "r²SCAN+rVV10 relaxation in a fixed cell, 6 runs (3 k-points, cell with vacuum): from 42 s (48 atoms, 7 steps) to 5.6 min (144 atoms, 7 steps) on 16 vCPUs (AMD EPYC), summing to 17 min.", "r²SCAN+rVV10 single point, 12 runs: from 13 s (48 atoms, 9 k-points) to 2.1 min (144 atoms, 3 k-points, cell with vacuum) on 16 vCPUs (AMD EPYC), summing to 11 min.", "r²SCAN+rVV10 single point with band energies, 5 runs: from 16 s (48 atoms, 6 k-points, bands at 1 k-point) to 6.2 min (144 atoms, 3 k-points, bands at 11 k-points, cell with vacuum) on 16 vCPUs (AMD EPYC), summing to 15 min.", "HSE06 single point with band energies (48 atoms, 4 k-points, bands at 2 k-points): 80 s on 32 vCPUs (AMD EPYC).", "HSE06 single point (48 atoms, 2 k-points, cell with vacuum): 15 min on 16 vCPUs (AMD EPYC).", "HSE06 single point (96 atoms, 2 k-points, cell with vacuum): 3.6 h on 32 vCPUs (Intel Xeon).", "HSE06 single point, out of memory (96 atoms, 2 k-points, cell with vacuum): 91 s on 16 vCPUs (AMD EPYC).", "Together these used 136 vCPU-hours.", "These runs were for 3 cuts of its faces together."]}}